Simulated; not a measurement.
{"formula": "Cr2WO6", "space_group": "P4_2/mnm", "property": "lattice thermal conductivity", "of": {"temperature_K": 300}, "method": {"name": "the phonons' Boltzmann equation with three-phonon, four-phonon and isotope scattering but none by spins, and wave-like tunnelling between branches, on forces from r²SCAN+U", "program": "The DFT code, phono3py 4.13 and FourPhonon 1.3, with our own scripts for the force constants", "known_error": "In our test of r²SCAN near 300 K on 44 crystals that are bonded in three dimensions, it lay typically 13% above single crystals' measured values and 50% above polycrystals', and one in ten was off by a factor of 2. None of those was a metal or a magnet, or held hydrogen."}, "notes": ["The crystal is taken as perfectly ordered, and any mixing of its elements on one kind of site, as in a solid solution, would usually lower the conductivity, and greatly if their masses differ widely.", "The conductivity is a mean over directions, for the perfect lattice as it is at 0 K, whether or not that survives to this temperature.", "The force constants were fitted to the forces in 66 randomly displaced supercells, with Born charges found by perturbation theory with PBEsol+U, on the crystal as relaxed in that, with a U of 2.8 eV on Cr and 6.2 eV on W.", "The forces are those of the antiferromagnetic state that was calculated, at 0 K. Heat that the spins carry is left out, and so is their scattering of phonons. That scattering would lower the lattice's part, above all where the spins are disordered. In our test at 300 K, MnF₂, MnO and MnTe, and NiO and Fe₂O₃ with a U, came out at 0.7 to 1.4 times their measured conductivities, but Cr₂O₃ at 3.4 times.", "The strongest bonds set the cubic forces' share, which says little of a loosely held atom.", "The carriers' medians are weighted by the heat that each mode carries, and that of the free path needn't be the product of the other two. These medians follow whichever modes still carry the heat, so more scattering can raise them.", "Branches are counted from the lowest at each wavevector.", "The phonons' mesh has 405 wavevectors, and a listed mode's share of the heat is that of all its equivalent wavevectors together. The modes nearest Γ also stand for the longer waves that the mesh misses, so their shares, and those of the lowest frequencies, depend on the mesh.", "Tunnelling between branches is in the conductivity, and is left out of the shares of the heat and of the medians.", "The grains' walls are taken to scatter every phonon. The values by axis within one grain have the bulk crystal's tunnelling.", "The heat capacity and the diffusivity too are the vibrations' alone.", "Wavevectors q are in the reciprocal axes of the conventional cell.", "The values leave out spin–orbit coupling.", "The remaining notes are on the crystal's structure and ground state.", "In our tests on oxides, the gap in r²SCAN with a U missed measured ones by 0.5 eV on average, and was about as often too wide as too narrow.", "r²SCAN+U can choose the wrong magnetic order, or give one to a crystal that really has none."], "structure": {"cell": {"a": 4.587, "c": 8.892}, "sites": [["Cr", "4e", 0, 0, 0.3351], ["W", "2a", 0, 0, 0], ["O", "4f", 0.299, 0.299, 0], ["O", "8j", 0.3048, 0.3048, 0.3396]], "relaxed_in": "r²SCAN+U (U = 1 eV on Cr and 3 eV on W)", "starting_structure": "a measured one from the Crystallography Open Database"}, "values": {"conductivity_W_per_m_K": 27, "conductivity_by_axis_W_per_m_K": {"a": 26, "b": 26, "c": 28}, "isotopically_pure_conductivity_W_per_m_K": 27, "conductivity_in_100_nm_grains_W_per_m_K": 12, "conductivity_by_axis_within_one_100_nm_grain_W_per_m_K": {"a": 12, "b": 12, "c": 12}, "frequency_below_which_heat_is_carried_in_100_nm_grains_cm-1": {"50%": 115, "90%": 303}, "percent_of_heat_by_the_lowest_three_branches_in_100_nm_grains": 50, "lattice_thermal_diffusivity_mm2_per_s": 9.4, "isochoric_heat_capacity_MJ_per_m3_K": 2.85, "heat_carriers": {"median_free_path_nm": 160, "median_speed_km_per_s": 3.8, "median_lifetime_ps": 32, "percent_of_heat_capacity_that_carries_half_the_heat": 0.75}, "frequency_below_which_heat_is_carried_cm-1": {"50%": 76, "90%": 229}, "percent_of_heat_by_frequency_cm-1": {"0 to 50": 24, "50 to 100": 42, "100 to 150": 19, "150 to 200": 4, "200 to 250": 4, "250 to 300": 3, "over 300": 5}, "percent_of_heat_by_branch": {"1": 35, "2": 19, "3": 18, "4": 4, "5": 7, "6": 2, "7 to 54": 14}, "modes_that_carry_the_most_heat": [{"branch": 1, "at": "q = (1/9, 0, 1/5)", "equivalent_wavevectors": 8, "frequency_cm-1": 43, "speed_km_per_s": 3.8, "lifetime_ps": 150, "percent_of_heat": 5.6}, {"branch": 3, "at": "q = (1/9, 0, 0)", "equivalent_wavevectors": 4, "frequency_cm-1": 53, "speed_km_per_s": 6.4, "lifetime_ps": 67, "percent_of_heat": 4.4}, {"branch": 3, "at": "q = (0, 0, 1/5)", "equivalent_wavevectors": 2, "frequency_cm-1": 60, "speed_km_per_s": 7.9, "lifetime_ps": 96, "percent_of_heat": 4.2}, {"branch": 3, "at": "q = (1/9, 0, 1/5)", "equivalent_wavevectors": 8, "frequency_cm-1": 81, "speed_km_per_s": 7.1, "lifetime_ps": 32, "percent_of_heat": 4.2}, {"branch": 1, "at": "q = (1/9, 0, 0)", "equivalent_wavevectors": 4, "frequency_cm-1": 34, "speed_km_per_s": 4.1, "lifetime_ps": 150, "percent_of_heat": 3.9}, {"branch": 1, "at": "q = (1/9, 1/9, 1/5)", "equivalent_wavevectors": 8, "frequency_cm-1": 44, "speed_km_per_s": 3.5, "lifetime_ps": 120, "percent_of_heat": 3.3}, {"branch": 1, "at": "q = (2/9, 1/9, 1/5)", "equivalent_wavevectors": 16, "frequency_cm-1": 67, "speed_km_per_s": 3.9, "lifetime_ps": 42, "percent_of_heat": 2.6}, {"branch": 2, "at": "q = (1/9, 0, 1/5)", "equivalent_wavevectors": 8, "frequency_cm-1": 55, "speed_km_per_s": 5.0, "lifetime_ps": 39, "percent_of_heat": 2.5}], "heat_capacity_weighted_anharmonic_linewidth_percent_of_frequency": 0.84, "cubic_forces_at_classical_thermal_displacements_percent_of_harmonic": 14, "four_phonon_percent_of_heat_carrying_phonons_scattering": 3, "tunnelling_percent_of_conductivity": 1}, "ground_state": {"method": "r²SCAN+U", "program": "dft", "energy_above_hull_meV_per_atom": 0, "magnetic_order": "antiferromagnetic"}, "notes_on_the_results": {"notes": ["The conductivity would be 3% higher without four-phonon scattering, and unchanged in the relaxation-time approximation.", "Our own correction for the longest sound waves, which phono3py's mesh samples poorly, gives 16% of the conductivity.", "By the fitted force constants, the lowest optical mode at Γ is 97 cm⁻¹, moving the atoms mostly perpendicular to c, with 79% of its kinetic energy on W and 14% on Cr; and the lowest mode of the waves that double the cell, at Z, is 71 cm⁻¹, moving the atoms mostly perpendicular to c, with 63% of its kinetic energy on W, 21% on Cr and 16% on O.", "A separate calculation of its harmonic spectrum, by frozen waves, found no imaginary mode at its own wavevectors."]}, "run_times": {"this_property": ["Drawing of randomly displaced supercells: 2 s on 4 vCPUs (Intel Xeon).", "r²SCAN+U single point, 70 runs (spin-polarised): from 20 s (72 atoms, 8 k-points) to 2.5 min (90 atoms, 3×3×3 k-mesh) on 16 vCPUs (AMD EPYC), summing to 48 min.", "PBEsol+U single point, 2 runs (18 atoms, spin-polarised): 16 s (75 k-points) and 21 s (192 k-points) on 4 vCPUs (AMD EPYC).", "PBEsol+U relaxation (18 atoms, 75 k-points, spin-polarised, 5 steps): 20 s on 4 vCPUs (AMD EPYC).", "PBEsol+U single point with band energies (18 atoms, 192 k-points, bands at 59 k-points, spin-polarised): 18 s on 16 vCPUs (AMD EPYC).", "PBEsol+U single point with band energies (18 atoms, 192 k-points, bands at 27 k-points, spin-polarised): 55 s on 4 vCPUs (AMD EPYC).", "PBEsol+U DFPT permittivity and Born charges with their ground state (18 atoms, 72 k-points, 576-point k-mesh for the field's response in a reduced basis, spin-polarised): 5.7 min on 16 vCPUs (AMD EPYC).", "phono3py and FourPhonon, phonon Boltzmann transport with three-phonon scattering and randomly sampled four-phonon processes, after a fit of force constants to given forces (18 atoms, 405 three-phonon q-points): 2.4 min on 16 vCPUs (AMD EPYC).", "Together these used 15 vCPU-hours."]}}